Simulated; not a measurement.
{"formula": "K2BaCr2O8", "space_group": "R-3m", "property": "large polarons", "method": {"name": "r²SCAN, by Fröhlich's model and Feynman's solution of it, from the band masses, the Born charges and the vibrations at Γ", "program": "dft", "known_error": "In our tests on six simple semiconductors and halides, the electrons' coupling lay within 20% of the value that follows from measurements in five (listed by Devreese, arXiv:cond-mat/0004497) and was half of it in CuCl (whose measured phonon we took from memory), and holes, edges of d or f bands and compounds of Pb, Bi or Po weren't tested."}, "notes": ["Masses are in electron masses, at the polar phonons' energy from each band edge, and α is the Fröhlich coupling. The model leaves out short-range forces, which can trap a carrier whatever its α.", "Here k is in the reciprocal vectors of the cell that is given.", "The remaining notes are on the crystal's structure and ground state.", "In a chromate or an alkali metal's vanadate, the gap in r²SCAN can be too wide, as four were by 15 to 23% in our tests."], "caution": "Some of these results are doubtful; see the notes after them.", "structure": {"cell": {"a": 5.698, "c": 21.536}, "sites": [["K", "6c", 0, 0, 0.2011], ["Ba", "3a", 0, 0, 0], ["Cr", "6c", 0, 0, 0.4062], ["O", "6c", 0, 0, 0.33], ["O", "18h", 0.157, 0.843, 0.5688]], "relaxed_in": "r²SCAN", "starting_structure": "a calculated one from the Materials Cloud three-dimensional crystals database, as copied in the data set Massive Atomic Diversity"}, "values": {"electron_frohlich_coupling": null, "electron_polaron_binding_meV": null, "electron_polaron_mass_m_e": null, "hole_frohlich_coupling": null, "hole_polaron_binding_meV": null, "hole_polaron_mass_m_e": null, "mean_longitudinal_polar_phonon_meV": null}, "ground_state": {"method": "r²SCAN", "program": "dft", "energy_above_hull_meV_per_atom": 0, "magnetic_order": "none"}, "notes_on_the_results": {"notes": ["A polar vibration is so soft that the coupling depends on small errors in the forces. The lowest polar one lies at 29 cm⁻¹, and its kinetic energy is 48% Ba and 42% O. Adding (2.5 meV)² to the square of each vibration's energy changes the coupling by more than our limit of 8%.", "ε∞ is 3.07 and ε₀ is too large to be sure of, and 1/ε∞ − 1/ε₀, as a mean over directions, is 0.263. The longitudinal polar modes that screen most lie between 6 and 122 meV. One mean stands for them only roughly. Of all this, only ε∞ counts as a value.", "Electrons, at the zone-boundary point k = (0.5, 0, 0.5): the conductivity mass is 3.2, and α uses ⟨√m⟩² = 3.2. Summed over the polar modes, α is 13.48, and with a mean phonon of 22 meV the length √(ħ/2mω) is 7.4 Å. The polaron is bound by 478 meV, and its mass is 1700. The polaron's binding and mass are unsure, since so strongly coupled a carrier may well trap itself and hop, which a large polaron's model doesn't describe. Another valley at a point near k = (0, 0.07, 1.36), 0.14 eV further from the gap, is left out. None of these numbers for the electrons counts as a value, since they rest on that soft vibration.", "Holes, at Γ: the conductivity mass is 3.1, and α uses ⟨√m⟩² = 3.8. Summed over the polar modes, α is 14.08, and with a mean phonon of 22 meV the length √(ħ/2mω) is 6.7 Å. The polaron is bound by 525 meV, and its mass is 6400. With the band's anisotropy, the coupling is taken to add to the polaron's mass as α = 18.68 would in a round band. By direction and band, the masses run from about 2.1 to 23 or more, so one mass stands for them only roughly. The polaron's binding and mass are unsure, since so strongly coupled a carrier may well trap itself and hop, which a large polaron's model doesn't describe. None of these numbers for the holes counts as a value, since they rest on that soft vibration."]}, "run_times": {"this_property": ["r²SCAN DFPT Γ-point phonons, permittivity and Born charges with their ground state (13 atoms, 4×4×4 k-mesh, further k-points of its own for the field's response): 18 s on 16 vCPUs (Intel Xeon).", "r²SCAN single point with band energies (13 atoms, 4×4×4 k-mesh, bands at 98 k-points): 4 s on 16 vCPUs (AMD EPYC).", "r²SCAN single point with band energies, 4 runs (13 atoms, 4×4×4 k-mesh): from 5 s (bands at 10 k-points) to 18 s (bands at 56 k-points) on 4 vCPUs (AMD EPYC), summing to 36 s.", "Together these used 8.3 vCPU-minutes."]}}